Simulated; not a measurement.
{"formula": "Rb2PaUO6", "space_group": "P4/mmm", "property": "relaxed structure and formation energy", "method": {"name": "r²SCAN", "program": "dft", "known_error": "On compounds of Pa to Cm in our tests, with or without rVV10, it missed over 50 measured formation enthalpies by 0.07 to 0.08 eV per atom and 147 volumes by 2.2% on average. Its competing phases and elements may have used any of our builds. Put on one zero, their energies agreed within 0.13 meV per atom in nine of ten, but about one magnetic run in fifty ended in another state."}, "notes": ["A learned potential took the relaxation's first steps, and DFT finished it. No distortion of lower symmetry was looked for, except any that an order of spins or orbitals brings, so the crystal may be unstable against one.", "The values with spin–orbit coupling rest on a further run, with no atom moved and the spins started along c. All the others leave it out. With Pa to Cm we haven't tested the coupling's effect on the formation energy against measurement, and it can differ much between functionals and between programs.", "The hull is built from a list of measured and predicted phases of these elements, in the same method. Most of those were relaxed by a learned potential and then loosely by DFT, which in a few left the potential's cell as it was.", "In our tests the cohesive energies of Th to Cm missed by up to 1 eV per atom.", "A label such as O1 counts that element's sites, in the structure's order.", "The formation energy is relative to bcc Rb, tetragonal Pa, α-U and O₂ molecules.", "Our list of phases has no other structure of this formula, so none was compared.", "Few compounds of Pa have been made, so a missing competing phase is likelier than usual.", "A partly filled 5f shell has several states in r²SCAN, and a calculation can end in one that is up to 0.1 eV per atom above the lowest, with another gap and another ranking of the magnetic orders.", "The moments on uranium are the spins alone, without the orbital moment, which opposes the spin and is usually as large or larger. The real moments on uranium, and their order, may be quite different, or they may vanish.", "Protactinium and uranium have no stable isotopes, so this crystal is radioactive.", "With spin–orbit coupling a gap in r²SCAN is usually too narrow, so it needn't be nearer the real one than the gap without.", "r²SCAN can choose the wrong magnetic order, or give one to a crystal that really has none."], "values": {"formation_energy_eV_per_atom": -3.268, "energy_above_hull_meV_per_atom": 1, "cohesive_energy_eV_per_atom": 6.31, "band_gap_eV": 1.67, "gap_is_direct": false, "least_direct_gap_eV": 1.68, "density_g_per_cm3": 7.39, "volume_Å3_per_atom": 16.54, "magnetic_order": "antiferromagnetic", "kind_of_order_is_decided_in_this_method": true, "net_moment_μB_per_formula_unit": 0.0, "formation_energy_with_spin_orbit_eV_per_atom": -3.292, "band_gap_with_spin_orbit_eV": 1.22, "dimensions_of_bonding": 3, "is_polar": false, "nearest_neighbours_Å": {"U–O": 2.16, "Pa–O": 2.18, "Rb–O": 3.06}, "neighbours": {"Rb": "12 O (4 at 3.06, 4 at 3.08 and 4 at 3.11 Å) [RbO₁₂ cuboctahedron]", "Pa": "6 O (4 at 2.18 and 2 at 2.20 Å) [PaO₆ octahedron]", "U": "6 O (2 at 2.16 and 4 at 2.18 Å) [UO₆ octahedron]", "O1": "2 U at 2.18 Å (180° apart) and 4 Rb at 3.06 Å", "O2": "2 Pa at 2.18 Å (180° apart) and 4 Rb at 3.11 Å", "O3": "1 U at 2.16 Å, 1 Pa at 2.20 Å and 4 Rb at 3.08 Å"}, "shortest_distances_of_other_pairs_Å": {"Rb–U": 3.75, "Rb–Pa": 3.79}, "lowest_mixture_of_other_formulas": [{"formula": "RbPaO3", "space_group": "Pm-3m", "share_of_atoms": 0.5, "formation_energy_eV_per_atom": -3.357, "structure_is_from": "the Materials Project"}, {"formula": "RbUO3", "space_group": "Pm-3m", "share_of_atoms": 0.5, "formation_energy_eV_per_atom": -3.181, "structure_is_from": "the Materials Project"}], "energy_above_that_mixture_meV_per_atom": 1}, "structure": {"cell": {"a": 4.358, "c": 8.712}, "sites": [["Rb", "2g", 0, 0, 0.254], ["Pa", "1c", 0.5, 0.5, 0], ["U", "1d", 0.5, 0.5, 0.5], ["O", "2e", 0, 0.5, 0.5], ["O", "2f", 0, 0.5, 0], ["O", "2h", 0.5, 0.5, 0.2525]], "relaxed_in": "r²SCAN", "before_relaxation": {"source": "a calculated one from the Alexandria database", "space_group": "P4/mmm", "cell": {"a": 4.386, "c": 8.769}, "sites": [["Rb", "2g", 0, 0, 0.2541], ["Pa", "1c", 0.5, 0.5, 0], ["U", "1d", 0.5, 0.5, 0.5], ["O", "2e", 0, 0.5, 0.5], ["O", "2f", 0, 0.5, 0], ["O", "2h", 0.5, 0.5, 0.2525]]}}, "notes_on_the_results": {"notes": ["Through its 6 O, Pa shares corners with 4 Pa (Pa–O–Pa 180°) and 2 U. Through its 6 O, U shares corners with 2 Pa and 4 U (U–O–U 180°). That count leaves out Rb.", "Its gap is called direct or indirect in the zone of the magnetic cell, which is twice as large as the crystal's primitive cell and folds its bands. r²SCAN puts the filled 5f levels of uranium too high and the empty ones too low, so the real gap may be much wider than r²SCAN's, as it was by 1.5 to 2 eV in our tests of three dioxides."]}, "run_times": {"relaxation_and_ground_state": ["The learned potential PET-OMat, first guess at the structure, which DFT may not use (10 atoms): 7 s on 4 vCPUs (Intel Xeon).", "r²SCAN single point, 11 runs: from 9 s (10 atoms, 75 k-points, light settings) to 36 s (10 atoms, 294 k-points, spin-polarised) on 4 vCPUs (Intel Xeon), summing to 4.2 min.", "r²SCAN single point (20 atoms, 147 k-points, spin-polarised): 9 s on 16 vCPUs (AMD EPYC).", "r²SCAN relaxation (10 atoms, 64 k-points, spin-polarised, 5 steps): 54 s on 4 vCPUs (Intel Xeon).", "r²SCAN single point with band energies, 2 runs (20 atoms, 147 k-points, spin-polarised): 14 s (bands at 27 k-points) and 22 s (bands at 41 k-points) on 16 vCPUs (AMD EPYC).", "r²SCAN single point with band energies (20 atoms, 32 k-points, bands at 10 k-points, spin-polarised): 44 s on 4 vCPUs (Intel Xeon).", "r²SCAN+SOC single point with band energies, 2 runs (20 atoms, 32 k-points): 29 s (bands at 10 k-points) and 48 s (with a search for the band edges over many further k-points) on 16 vCPUs.", "Together these used 56 vCPU-minutes."]}}